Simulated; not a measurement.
{"formula": "Ti3W(PO4)6", "space_group": "R3", "property": "point defect", "of": {"defect": "Cl on O's site", "site": ["O", "9b", 0.1809, 0.7215, 0.8319]}, "method": {"name": "HSE06 supercell at one k-point, with the atoms held where r²SCAN left them after a search in PBEsol, and corrected for its size", "program": "VASP 6.6.1, with our DFT code for the band gap and the permittivities, and pydefect 0.10.1 for the correction"}, "notes": ["Only the nearest neighbours are listed, so longer bonds may be left out.", "In such a compound of Ti and W, HSE06's gap may be too wide as well as too narrow, and the levels' depths err with it.", "The remaining notes are on the crystal's structure and ground state.", "The gap in r²SCAN is typically 20 to 30% too narrow, by our tests."], "caution": "Some of these results are doubtful; see the notes after them.", "structure": {"cell": {"a": 8.517, "c": 21.923}, "sites": [["Ti", "3a", 0, 0, 0], ["Ti", "3a", 0, 0, 0.2187], ["Ti", "3a", 0, 0, 0.5019], ["W", "3a", 0, 0, 0.7184], ["P", "9b", 0.0005, 0.7229, 0.1106], ["P", "9b", 0.0009, 0.2849, 0.6078], ["O", "9b", 0.0159, 0.8235, 0.0522], ["O", "9b", 0.0147, 0.8263, 0.7671], ["O", "9b", 0.0477, 0.2029, 0.5546], ["O", "9b", 0.0569, 0.2095, 0.267], ["O", "9b", 0.1528, 0.4776, 0.6178], ["O", "9b", 0.1607, 0.478, 0.3336], ["O", "9b", 0.1711, 0.7119, 0.1207], ["O", "9b", 0.1809, 0.7215, 0.8319]], "relaxed_in": "r²SCAN", "starting_structure": "a calculated one from the Materials Project"}, "values": {"host_band_gap_eV": 3.93, "stable_charges": [1, 0], "further_charges_may_be_stable": true, "transition_levels": [{"charges": "+1/0", "above_valence_band_eV": 3.09, "below_conduction_band_eV": 0.84}]}, "ground_state": {"method": "r²SCAN", "program": "our DFT code", "energy_above_hull_meV_per_atom": 2, "magnetic_order": "none"}, "notes_on_the_results": {"notes": ["Charges from +1 to −1 were calculated, in a supercell of 102 atoms whose images lie 8.8 Å apart. There, at one mean-value k-point, away from Γ, VASP relaxed eleven defect structures with PBEsol, and then, with r²SCAN, the best at each charge that the defect held. A relaxation stops, often at its first step in the second functional, once it is predicted to gain under 4 meV more in the first or 8 meV in the second, and that gain is counted. One that runs out of steps may have up to 50 meV left. The size correction (after Kumagai and Oba) uses a static permittivity of 12.8 to 13.5 by axis. Of three sites it is on the one that is lowest at a charge of +1, by 0.01 and 0.15 eV in PBEsol. Its other charges were started only there, and on another site its levels may differ. Of the eight sites that O has, only three were calculated.", "VASP then ran HSE06 on two of the defect's structures and on the perfect cell, with the atoms held. Those are the states that were stable in r²SCAN or might become so, and the hybrid hasn't tested any other charge. The valence-band top is the perfect cell's highest level, moved by r²SCAN's step from its k-point to the true top, and the gap of 3.9 eV is HSE06's by our DFT code. These values leave out spin–orbit coupling, which narrows the ground state's gap by 0.09 eV.", "As the Fermi level rises through the gap, the defect's charge goes from +1 to 0. (+1/0) lies 3.09 eV above the valence-band top and 0.84 eV below the conduction-band bottom. No negative state was found to be stable in the gap (but no starting structure put a second electron into the first one's distortion).", "Counting from the valence-band top, the study from r²SCAN's energies, in the same gap, has (+1/0) at 2.90 eV. That study's energy at a charge of 0 isn't plain r²SCAN's, whose self-interaction tends to spread a carrier. The trapped electron's energy is taken from its orbital, as calculated in the same structure without that carrier.", "At a charge of +1, it has 1 P at 2.03 Å and 1 Ti at 2.64 Å, where O had 1 P at 1.51 Å and 1 Ti at 1.97 Å, and lies 0.7 Å off the site. At a charge of 0, with one unpaired electron and 84% of the atoms' spin on one W, it has 1 P at 2.04 Å and 1 Ti at 2.60 Å, where O had 1 P at 1.51 Å and 1 Ti at 1.97 Å, and lies 0.7 Å off the site.", "With self-interaction taken out, the study in r²SCAN traps an electron 1.04 eV from the conduction-band bottom, at a charge of 0. Methods can differ by half an eV or more on such a carrier, even on one structure.", "At a charge of −1 the extra electrons spread widely from each of the search's usual starting structures that settled in PBEsol, whose conduction band lies too low. A DX centre isn't ruled out."], "on_the_method": {"known_error": "Twenty donors' levels were 0.13 eV from measured ones on average, but the eight deeper than 0.1 eV were 0.3 off and the worst 1.2."}}, "run_times": {"this_property": ["Our DFT code, r²SCAN single point (34 atoms, 3×3×3 k-mesh): 19 s on 4 vCPUs (AMD EPYC).", "Our DFT code, HSE06 single point with band energies (34 atoms, 3×3×3 k-mesh, bands at 3 k-points): 3.2 min on 16 vCPUs (AMD EPYC).", "Our DFT code, r²SCAN single point with band energies (34 atoms, 50 k-points, bands at 4 k-points): 11 s on 16 vCPUs (AMD EPYC).", "Our DFT code, r²SCAN DFPT Γ-point phonons, permittivity and Born charges with their ground state (34 atoms, 50 k-points, further k-points of its own for the field's response): 2.6 min on 16 vCPUs (AMD EPYC).", "pydefect, finite-size charge corrections, 14 runs: 1 to 4 s each on 4 vCPUs, summing to 32 s.", "Its runs, timed or not, include those on the perfect crystal, and the semilocal search for the defect's structures."]}}